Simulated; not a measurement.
{"material": "LaLuO₃/PbZrO₃ on LaLuO₃(001)", "family": "junctions of perovskite oxides", "design": {"substrate": "LaLuO3", "face": "001", "first": "LaLuO3", "second": "PbZrO3"}, "junction": "LaLuO₃/PbZrO₃ on LaLuO₃(001)", "structure": "perovskite", "substrate": "LaLuO₃", "face": "(001)", "method": {"program": "dft", "version": "0.2.0 for most permittivities and relaxations of superlattices", "settings": "PAW at 520 eV. Each layer is relaxed in r²SCAN as a strained bulk crystal. Its band edges are those of a dielectric-dependent hybrid, which is PBE0 with its share of exact exchange set once to the inverse of the layer's electronic permittivity in r²SCAN. r²SCAN adds the shifts from a finer k-mesh and from spin–orbit coupling. The potentials at the atoms of an r²SCAN superlattice line up the two layers, whose middles are held while the interfaces relax, and the barriers are the mean of its two interfaces'."}, "check_against_measurements": {"summary": "The barrier for holes was compared with five measured junctions (Schafranek et al., 2011; Treske et al., 2015; Baniecki et al., 2017; Kim et al., 2019; Hoffmann et al., 2026), which are too few for a verdict. Two of the five are photoemission values that their authors think 0.3 and 0.4 eV too small, and two more junctions were left out since laboratories disagree. Its mean error was 0.58 eV in a value, more than the measured values' mean size of 0.34 eV, and 0.43 eV in a change between two junctions, which beats predicting no change (0.73 eV) only through one of the five. Two barriers calculated as 1.1 eV were measured as 0.16 and 0.30 eV, and one calculated as −0.54 eV as 0.15 eV. HSE06, which hadn't been chosen beforehand, did better on the same five, with 0.37 eV in a value and 0.16 eV in a change. The barrier for electrons did worse than predicting no change, with a mean error of 1.2 eV on six junctions, whose values were derived from valence offsets and gaps, or from tunnelling fits that their authors call underestimates (Kim et al., 2017 and 2019; Cho et al., 2021). Alloys and the gaps are unchecked.", "properties": {"barrier for holes": {"bar": "missed, with too few cases, an error in a change of 0.43 eV, against a bar of 0.35 and 0.73 for predicting no change, and an error in a value of 0.58 eV, against a bar of 0.17", "least_change_taken_as_resolved": "0.75 eV"}}, "failed": {"barrier for electrons": "an error in a change of 0.83 eV, against a bar of 0.13 and 0.27 for predicting no change"}}, "warnings": "An alloy is one small ordered cell, the interfaces are undoped, and the atoms don't vibrate. Whether a layer could be grown, or would relax its strain, separate or take another structure, is untested. Each bulk layer keeps a centre of inversion, so a ferroelectric is calculated unpolarised. The superlattice's free planes can polarise. In five junctions with a titanate, barring their moves in the plane changed the r²SCAN line-up by up to 0.05 eV. Relaxed in the DFT code's r²SCAN, eleven alloys' lattice constants lay from 0.1% below to 0.8% above the interpolated ones, so an alloy's strains can be out by that much. Two B cations in equal amounts are in rock-salt order, whose gap may be far from a random alloy's. The layers share an AO plane at one interface and a BO₂ plane at the other, and the barriers are the mean of the two. Those planes leave no charge even where the cations' valences differ, so any electron gas is left out.", "definitions": "The barrier for electrons is the second layer's conduction edge less the first's, and that for holes is the first's valence edge less the second's. Of the four methods, the last is the result, and the only one that the check against measurements speaks of. The substrate only sets the lattice in the plane. Strain is positive under tension, against a lattice that in an alloy is interpolated linearly between calculated ones.", "barriers_from_the_first_layer_into_the_second_eV": {"r²SCAN": {"electrons": -1.98, "holes": 0.139}, "HSE06": {"electrons": -2.537, "holes": -0.388}, "dielectric-dependent hybrid": {"electrons": -2.689, "holes": -0.637}, "that hybrid with spin–orbit coupling": {"electrons": -3.03, "holes": -0.414}}, "calculated_alignment": "straddling (type I)", "layers": [{"material": "LaLuO₃", "is_an_ordered_model_of_an_alloy": false, "strains_along_the_cell_vectors_in_the_plane_percent": [0.0, 0.0], "principal_strains_in_the_plane_percent": [0.0, 0.0], "strain_along_the_growth_percent": 0.03, "mean_bonds_A": {"Lu–O": 2.211}, "warning": "The spin–orbit shift of a valence edge with Lu 4f in it is r²SCAN's, and is too large. In LaLuO₃ the DFT code gives 0.21 eV in r²SCAN, and 0.04 eV in the hybrid itself.", "mean_B_O_B_angles_degrees": {"in the plane": 143.3, "across the plane": 139.9}, "electronic_permittivity_r2scan": 4.36, "share_of_exact_exchange": 0.229, "orbitals_of_the_edges_r2scan": {"valence": {"O 2p": 0.685, "Lu 5p": 0.006, "Lu 4f": 0.269, "La 5p": 0.005, "La 5d": 0.026, "La 4f": 0.008}, "conduction": {"O 2p": 0.017, "Lu 5d": 0.306, "La 5d": 0.125, "La 4f": 0.551}}, "gap_eV": {"r²SCAN": 4.587, "HSE06": 6.241, "dielectric-dependent hybrid": 6.767, "that hybrid with spin–orbit coupling": 6.562}, "structure_before_relaxing_A": {"symbols": ["O", "O", "O", "O", "O", "O", "O", "O", "O", "O", "O", "O", "Lu", "Lu", "Lu", "Lu", "La", "La", "La", "La"], "cell": [[5.915, 0.0, 0.0], [0.0, 5.915, 0.0], [0.0, 0.0, 8.365]], "positions": [[1.330875, 1.626625, -0.209127], [4.288375, 1.330875, 0.209127], [1.626625, 4.584125, -0.209127], [4.584125, 4.288375, 0.209127], [0.295747, 0.0, 2.09125], [2.661753, 2.9575, 2.09125], [1.330875, 1.626625, 4.391627], [4.288375, 1.330875, 3.973373], [1.626625, 4.584125, 4.391627], [4.584125, 4.288375, 3.973373], [-0.295747, 0.0, 6.27375], [3.253247, 2.9575, 6.27375], [0.0, 0.0, 0.0], [2.9575, 2.9575, 0.0], [0.0, 0.0, 4.1825], [2.9575, 2.9575, 4.1825], [2.9575, 0.0, 2.09125], [0.0, 2.9575, 2.09125], [2.9575, 0.0, 6.27375], [0.0, 2.9575, 6.27375]]}, "structure_after_relaxing_A": {"symbols": ["O", "O", "O", "O", "O", "O", "O", "O", "O", "O", "O", "O", "Lu", "Lu", "Lu", "Lu", "La", "La", "La", "La"], "cell": [[5.915, 0.0, 0.0], [0.0, 5.915, 0.0], [0.0, 0.0, 8.367468]], "positions": [[1.164442, 1.797795, 7.836551], [4.121942, 1.159705, 0.530917], [1.793058, 4.755295, 7.836551], [4.750558, 4.117205, 0.530917], [0.707586, 0.289029, 2.091867], [2.249914, 3.246529, 2.091867], [1.164442, 1.797795, 4.714651], [4.121942, 1.159705, 3.652817], [1.793058, 4.755295, 4.714651], [4.750558, 4.117205, 3.652817], [5.207414, -0.289029, 6.275601], [3.665086, 2.668471, 6.275601], [0.0, 0.0, -0.0], [2.9575, 2.9575, -0.0], [0.0, 0.0, 4.183734], [2.9575, 2.9575, 4.183734], [3.028921, -0.263099, 2.091867], [-0.071421, 2.694401, 2.091867], [2.886079, 0.263099, 6.275601], [0.071421, 3.220599, 6.275601]]}}, {"material": "PbZrO₃", "is_an_ordered_model_of_an_alloy": false, "strains_along_the_cell_vectors_in_the_plane_percent": [1.18, 1.18], "principal_strains_in_the_plane_percent": [1.18, 1.18], "strain_along_the_growth_percent": -1.14, "mean_bonds_A": {"Zr–O": 2.114}, "mean_B_O_B_angles_degrees": {"in the plane": 159.2, "across the plane": 156.0}, "electronic_permittivity_r2scan": 5.91, "share_of_exact_exchange": 0.169, "orbitals_of_the_edges_r2scan": {"valence": {"O 2p": 0.771, "Pb 6s": 0.216, "Pb 6p": 0.009}, "conduction": {"O 2s": 0.139, "O 2p": 0.048, "Zr 4s": 0.011, "Zr 5s": 0.009, "Zr 4d": 0.055, "Pb 6p": 0.738}}, "gap_eV": {"r²SCAN": 2.746, "HSE06": 3.315, "dielectric-dependent hybrid": 3.442, "that hybrid with spin–orbit coupling": 3.119}, "structure_before_relaxing_A": {"symbols": ["O", "O", "O", "O", "O", "O", "O", "O", "O", "O", "O", "O", "Zr", "Zr", "Zr", "Zr", "Pb", "Pb", "Pb", "Pb"], "cell": [[5.915, 0.0, 0.0], [0.0, 5.915, 0.0], [0.0, 0.0, 8.209002]], "positions": [[1.330875, 1.626625, -0.205237], [4.288375, 1.330875, 0.205237], [1.626625, 4.584125, -0.205237], [4.584125, 4.288375, 0.205237], [0.295732, 0.0, 2.052251], [2.661768, 2.9575, 2.052251], [1.330875, 1.626625, 4.309738], [4.288375, 1.330875, 3.899264], [1.626625, 4.584125, 4.309738], [4.584125, 4.288375, 3.899264], [-0.295732, 0.0, 6.156752], [3.253232, 2.9575, 6.156752], [0.0, 0.0, 0.0], [2.9575, 2.9575, 0.0], [0.0, 0.0, 4.104501], [2.9575, 2.9575, 4.104501], [2.9575, 0.0, 2.052251], [0.0, 2.9575, 2.052251], [2.9575, 0.0, 6.156752], [0.0, 2.9575, 6.156752]]}, "structure_after_relaxing_A": {"symbols": ["O", "O", "O", "O", "O", "O", "O", "O", "O", "O", "O", "O", "Zr", "Zr", "Zr", "Zr", "Pb", "Pb", "Pb", "Pb"], "cell": [[5.915, 0.0, 0.0], [0.0, 5.915, 0.0], [0.0, 0.0, 8.173011]], "positions": [[1.371201, 1.584479, 7.819669], [4.328701, 1.373021, 0.353341], [1.586299, 4.541979, 7.819669], [4.543799, 4.330521, 0.353341], [0.433837, 0.015079, 2.043253], [2.523663, 2.972579, 2.043253], [1.371201, 1.584479, 4.439847], [4.328701, 1.373021, 3.733164], [1.586299, 4.541979, 4.439847], [4.543799, 4.330521, 3.733164], [5.481163, -0.015079, 6.129758], [3.391337, 2.942421, 6.129758], [0.0, -0.0, -0.0], [2.9575, 2.9575, -0.0], [0.0, -0.0, 4.086505], [2.9575, 2.9575, 4.086505], [3.059596, -0.015451, 2.043253], [-0.102096, 2.942049, 2.043253], [2.855404, 0.015451, 6.129758], [0.102096, 2.972951, 6.129758]]}}], "superlattice": {"thicknesses_A": {"LaLuO₃": 23.0, "PbZrO₃": 26.6}, "atoms_held": [1, 3, 6, 8, 11, 14, 17, 20, 23, 26, 29, 31, 34, 36, 39, 42, 45, 48, 51, 53, 56, 59, 63, 66, 70, 73, 76, 79, 82, 85, 89, 92, 95, 98, 102, 105, 108, 111, 115, 118], "structure_before_relaxing_A": {"symbols": ["O", "O", "O", "O", "O", "O", "O", "O", "O", "O", "O", "O", "O", "O", "O", "O", "O", "O", "O", "O", "O", "O", "O", "O", "O", "O", "O", "O", "O", "O", "O", "O", "O", "Lu", "Lu", "Lu", "Lu", "Lu", "Lu", "Lu", "Lu", "Lu", "Lu", "Lu", "La", "La", "La", "La", "La", "La", "La", "La", "La", "La", "La", "O", "O", "O", "O", "O", "O", "O", "O", "O", "O", "O", "O", "O", "O", "O", "O", "O", "O", "O", "O", "O", "O", "O", "O", "O", "O", "O", "O", "O", "O", "O", "O", "O", "O", "O", "O", "O", "O", "O", "Zr", "Zr", "Zr", "Zr", "Zr", "Zr", "Zr", "Zr", "Zr", "Zr", "Zr", "Zr", "Zr", "Pb", "Pb", "Pb", "Pb", "Pb", "Pb", "Pb", "Pb", "Pb", "Pb", "Pb", "Pb", "Pb"], "cell": [[5.915, 0.0, 0.0], [0.0, 5.915, 0.0], [0.0, 0.0, 49.572823]], "positions": [[1.164442, 1.797795, 49.041906], [1.164442, 1.797795, 7.836551], [1.164442, 1.797795, 16.204019], [4.121942, 1.159705, 8.898385], [4.121942, 1.159705, 17.265853], [1.793058, 4.755295, 49.041906], [1.793058, 4.755295, 7.836551], [1.793058, 4.755295, 16.204019], [4.750558, 4.117205, 8.898385], [4.750558, 4.117205, 17.265853], [0.707586, 0.289029, 2.091867], [0.707586, 0.289029, 10.459335], [0.707586, 0.289029, 18.826803], [2.249914, 3.246529, 2.091867], [2.249914, 3.246529, 10.459335], [2.249914, 3.246529, 18.826803], [1.164442, 1.797795, 4.714651], [1.164442, 1.797795, 13.082119], [1.164442, 1.797795, 21.449587], [4.121942, 1.159705, 3.652817], [4.121942, 1.159705, 12.020285], [4.121942, 1.159705, 20.387753], [1.793058, 4.755295, 4.714651], [1.793058, 4.755295, 13.082119], [1.793058, 4.755295, 21.449587], [4.750558, 4.117205, 3.652817], [4.750558, 4.117205, 12.020285], [4.750558, 4.117205, 20.387753], [5.207414, 5.625971, 6.275601], [5.207414, 5.625971, 14.643069], [3.665086, 2.668471, 6.275601], [3.665086, 2.668471, 14.643069], [3.665086, 2.668471, 23.010537], [0.0, -0.0, 0.0], [0.0, -0.0, 8.367468], [0.0, -0.0, 16.734936], [2.9575, 2.9575, 8.367468], [2.9575, 2.9575, 16.734936], [0.0, -0.0, 4.183734], [0.0, -0.0, 12.551202], [0.0, -0.0, 20.91867], [2.9575, 2.9575, 4.183734], [2.9575, 2.9575, 12.551202], [2.9575, 2.9575, 20.91867], [3.028921, 5.651901, 2.091867], [3.028921, 5.651901, 10.459335], [3.028921, 5.651901, 18.826803], [5.843579, 2.694401, 2.091867], [5.843579, 2.694401, 10.459335], [5.843579, 2.694401, 18.826803], [2.886079, 0.263099, 6.275601], [2.886079, 0.263099, 14.643069], [0.071421, 3.220599, 6.275601], [0.071421, 3.220599, 14.643069], [0.071421, 3.220599, 23.010537], [1.371201, 1.584479, 24.700448], [1.371201, 1.584479, 32.873459], [1.371201, 1.584479, 41.04647], [4.328701, 1.373021, 25.407131], [4.328701, 1.373021, 33.580142], [4.328701, 1.373021, 41.753153], [4.328701, 1.373021, 0.353341], [1.586299, 4.541979, 24.700448], [1.586299, 4.541979, 32.873459], [1.586299, 4.541979, 41.04647], [4.543799, 4.330521, 25.407131], [4.543799, 4.330521, 33.580142], [4.543799, 4.330521, 41.753153], [4.543799, 4.330521, 0.353341], [0.433837, 0.015079, 27.097043], [0.433837, 0.015079, 35.270054], [0.433837, 0.015079, 43.443065], [2.523663, 2.972579, 27.097043], [2.523663, 2.972579, 35.270054], [2.523663, 2.972579, 43.443065], [1.371201, 1.584479, 29.493637], [1.371201, 1.584479, 37.666648], [1.371201, 1.584479, 45.839659], [4.328701, 1.373021, 28.786954], [4.328701, 1.373021, 36.959965], [4.328701, 1.373021, 45.132976], [1.586299, 4.541979, 29.493637], [1.586299, 4.541979, 37.666648], [1.586299, 4.541979, 45.839659], [4.543799, 4.330521, 28.786954], [4.543799, 4.330521, 36.959965], [4.543799, 4.330521, 45.132976], [5.481163, 5.899921, 23.010537], [5.481163, 5.899921, 31.183548], [5.481163, 5.899921, 39.356559], [5.481163, 5.899921, 47.52957], [3.391337, 2.942421, 31.183548], [3.391337, 2.942421, 39.356559], [3.391337, 2.942421, 47.52957], [0.0, 0.0, 25.05379], [0.0, 0.0, 33.226801], [0.0, 0.0, 41.399812], [2.9575, 2.9575, 25.05379], [2.9575, 2.9575, 33.226801], [2.9575, 2.9575, 41.399812], [2.9575, 2.9575, 0.0], [0.0, 0.0, 29.140295], [0.0, 0.0, 37.313306], [0.0, 0.0, 45.486317], [2.9575, 2.9575, 29.140295], [2.9575, 2.9575, 37.313306], [2.9575, 2.9575, 45.486317], [3.059596, 5.899549, 27.097043], [3.059596, 5.899549, 35.270054], [3.059596, 5.899549, 43.443065], [5.812904, 2.942049, 27.097043], [5.812904, 2.942049, 35.270054], [5.812904, 2.942049, 43.443065], [2.855404, 0.015451, 23.010537], [2.855404, 0.015451, 31.183548], [2.855404, 0.015451, 39.356559], [2.855404, 0.015451, 47.52957], [0.102096, 2.972951, 31.183548], [0.102096, 2.972951, 39.356559], [0.102096, 2.972951, 47.52957]]}, "structure_after_relaxing_A": {"symbols": ["O", "O", "O", "O", "O", "O", "O", "O", "O", "O", "O", "O", "O", "O", "O", "O", "O", "O", "O", "O", "O", "O", "O", "O", "O", "O", "O", "O", "O", "O", "O", "O", "O", "Lu", "Lu", "Lu", "Lu", "Lu", "Lu", "Lu", "Lu", "Lu", "Lu", "Lu", "La", "La", "La", "La", "La", "La", "La", "La", "La", "La", "La", "O", "O", "O", "O", "O", "O", "O", "O", "O", "O", "O", "O", "O", "O", "O", "O", "O", "O", "O", "O", "O", "O", "O", "O", "O", "O", "O", "O", "O", "O", "O", "O", "O", "O", "O", "O", "O", "O", "O", "Zr", "Zr", "Zr", "Zr", "Zr", "Zr", "Zr", "Zr", "Zr", "Zr", "Zr", "Zr", "Zr", "Pb", "Pb", "Pb", "Pb", "Pb", "Pb", "Pb", "Pb", "Pb", "Pb", "Pb", "Pb", "Pb"], "cell": [[5.915, 0.0, 0.0], [0.0, 5.915, 0.0], [0.0, 0.0, 49.572823]], "positions": [[1.171777, 1.889565, 49.42054], [1.164442, 1.797795, 7.836551], [1.163993, 1.794233, 16.189935], [4.121942, 1.159705, 8.898385], [4.111532, 1.154834, 17.250837], [1.89061, 4.79446, 49.432295], [1.793058, 4.755295, 7.836551], [1.785733, 4.752099, 16.200168], [4.750558, 4.117205, 8.898385], [4.732978, 4.129992, 17.28572], [0.659636, 0.268212, 2.143938], [0.707586, 0.289029, 10.459335], [0.702206, 0.28829, 18.810347], [2.315386, 3.194544, 2.101166], [2.249914, 3.246529, 10.459335], [2.247533, 3.242026, 18.811191], [1.162403, 1.804567, 4.716052], [1.164442, 1.797795, 13.082119], [1.000183, 1.925923, 21.302396], [4.117744, 1.154422, 3.68006], [4.121942, 1.159705, 12.020285], [4.110172, 1.175831, 20.344403], [1.811039, 4.76591, 4.693227], [1.793058, 4.755295, 13.082119], [1.743873, 4.731132, 21.356618], [4.769714, 4.096846, 3.699864], [4.750558, 4.117205, 12.020285], [4.713374, 4.132045, 20.445734], [5.2025, 5.621913, 6.292983], [5.207414, 5.625971, 14.643069], [3.667536, 2.663261, 6.2883], [3.665086, 2.668471, 14.643069], [3.549994, 2.933578, 23.025396], [0.017357, -0.060324, 0.063021], [0.0, 0.0, 8.367468], [-0.007067, 0.005897, 16.729009], [2.9575, 2.9575, 8.367468], [2.954191, 2.951185, 16.728788], [-0.014616, -0.003728, 4.212382], [0.0, 0.0, 12.551202], [-0.006419, 0.026369, 20.876524], [2.975136, 2.955452, 4.213778], [2.9575, 2.9575, 12.551202], [2.911254, 2.907512, 20.893195], [2.993726, 5.660768, 2.109901], [3.028921, 5.651901, 10.459335], [3.020364, 5.629616, 18.80852], [5.847947, 2.680805, 2.109514], [5.843579, 2.694401, 10.459335], [5.833792, 2.708398, 18.854152], [2.884292, 0.262201, 6.281973], [2.886079, 0.263099, 14.643069], [0.069649, 3.217995, 6.280274], [0.071421, 3.220599, 14.643069], [0.023714, 3.245507, 22.942179], [1.268975, 1.680505, 24.617519], [1.371201, 1.584479, 32.873459], [1.455281, 1.539238, 41.04035], [4.269269, 1.311864, 25.332363], [4.328701, 1.373021, 33.580142], [4.500619, 1.575556, 41.703267], [4.186077, 1.345907, 0.58761], [1.572317, 4.528759, 24.634304], [1.586299, 4.541979, 32.873459], [1.503691, 4.495685, 41.041281], [4.619224, 4.238474, 25.308642], [4.543799, 4.330521, 33.580142], [4.370469, 4.534424, 41.70164], [4.593364, 4.212026, 0.617244], [0.333838, -0.186048, 27.073339], [0.433837, 0.015079, 35.270054], [0.365275, 0.208882, 43.442005], [2.631467, 2.76793, 27.077646], [2.523663, 2.972579, 35.270054], [2.604755, 3.164272, 43.450586], [1.471126, 1.467954, 29.45161], [1.371201, 1.584479, 37.666648], [1.403246, 1.612672, 45.7546], [4.32706, 1.343113, 28.853113], [4.328701, 1.373021, 36.959965], [4.484854, 1.578626, 45.185267], [1.492674, 4.428276, 29.451692], [1.586299, 4.541979, 37.666648], [1.573258, 4.56889, 45.767158], [4.543221, 4.310707, 28.848439], [4.543799, 4.330521, 36.959965], [4.388224, 4.530323, 45.218119], [5.423346, 5.687739, 23.035365], [5.507044, 5.759761, 31.176283], [5.481163, 5.899921, 39.356559], [5.576837, 6.185039, 47.510756], [3.369705, 2.798699, 31.176496], [3.391337, 2.942421, 39.356559], [3.282826, 3.151311, 47.581679], [-0.009614, 0.107317, 25.011448], [0.0, 0.0, 33.226801], [-0.01465, -0.026791, 41.379851], [2.967104, 3.012816, 24.997692], [2.9575, 2.9575, 33.226801], [2.971449, 2.93265, 41.380615], [2.929115, 2.929462, 0.075102], [0.002077, 0.073923, 29.143365], [0.0, 0.0, 37.313306], [0.006654, -0.068485, 45.491167], [2.965218, 3.036772, 29.139042], [2.9575, 2.9575, 37.313306], [2.960229, 2.895642, 45.491937], [3.048048, 6.231603, 27.12035], [3.059596, 5.899549, 35.270054], [3.025948, 5.604295, 43.46278], [5.846372, 3.280253, 27.086956], [5.812904, 2.942049, 35.270054], [5.845081, 2.638999, 43.457992], [2.888475, 0.044702, 22.930472], [2.872105, 0.262426, 31.172742], [2.855404, 0.015451, 39.356559], [2.914091, -0.293527, 47.499371], [0.093806, 3.214082, 31.173908], [0.102096, 2.972951, 39.356559], [0.050154, 2.632205, 47.491356]]}}, "run_times": ["r²SCAN relaxation of a strained layer in the DFT code, 4 runs (20 atoms): 28 to 96 s each on 16 vCPUs (AMD EPYC).", "r²SCAN bands and permittivity of a strained layer in the DFT code, 2 runs (20 atoms): 85 to 189 s each on 16 vCPUs (AMD EPYC, Intel Xeon).", "r²SCAN, HSE06, dielectric-dependent hybrid and spin–orbit levels of a strained layer in the DFT code, 2 runs (20 atoms): 161 to 180 s each on 16 vCPUs (AMD EPYC).", "r²SCAN relaxation of the superlattice (120 atoms): 419 s on 16 vCPUs (AMD EPYC)."]}